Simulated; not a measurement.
{"material": "amorphous SiO₂/largely crystalline HfO₂ with an oxide layer of 75% V and 25% Zr", "family": "dipole layers between amorphous silica and largely crystalline hafnia", "design": {"dopant": "Zr", "codopant": "V", "share": 75}, "added_cations_1e14_per_cm2": {"V": 5.44, "Zr": 1.81}, "method": "Learned potentials made this structure. NEP89 quenched the two films, and PET-MAD relaxed them, and then, with every mass set to 25 u, melted the middle of the stack at 5000 K, held it at 3200 K for 4.5 ps, cooled it to 1400 K in 9 ps and then to 100 K, and relaxed it. r²SCAN at 500 eV (PAW, Γ point, dipole correction) then relaxed it for up to 12 steps, towards 0.12 eV/Å. Atoms tagged 0 stayed where the potentials put them, and those tagged 2 moved as one body. The undoped stacks' and crystalline oxides' values were calculated beforehand in the DFT code, with the same PAW files. A threshold shift is the vacuum step of a blank, which is the same stack with a layer of HfO₂, less this stack's.", "check_against_measurements": "This method missed its check: for six elements, differences between mean shifts were 0.32 V off, where 0.25 was allowed and predicting no change gives 0.44. That supports a large change's direction, and not its size. The other quantities are unchecked. No measured shift was compared for V. No measured shift was compared for Zr.", "limits": "There is no silicon channel, gate metal or fixed charge, and the layer was put at the interface by hand. The potentials have no explicit long-range electrostatics. PET-MAD's energies favour large dipoles more than r²SCAN's do, so it probably exaggerates differences between layers. The slab's free faces can set its gap. The melt's height is fixed by an assumed volume for each oxide, which the added thickness mostly repeats.", "note": "This is one small glass. Its step scatters from glass to glass by 0.6 to 1.2 V, depending on the layer, so only the mean of many is a prediction. A state's shares are as the DFT code divides it among the atoms, and another division would give other shares.", "zero_of_the_shifts": "The blank only adds HfO₂ to HfO₂, which should shift nothing, yet its vacuum step lies 0.26 ± 0.05 V from that of the stack with no layer, for an unknown cause. So the zero of these shifts is unsure by about that much, and those from the blank were mostly more negative than the measured ones. This layer's mean shift is negative from the blank and positive from the stack with no layer, so the calculation doesn't show which way it moves a threshold.", "threshold_shift_of_all_cells_V": {"mean": -0.141, "standard_error": 0.065, "cells": 125, "mean_from_the_stack_with_no_layer": 0.126}, "r2SCAN": {"vacuum_step_hafnia_less_silica_eV": -1.411, "slab_gap_eV": 2.152, "highest_filled_state_shares": {"Si": 0.02, "O": 0.95, "Hf": 0.01, "V": 0.02, "Zr": 0.01}, "lowest_empty_state_shares": {"Si": 0.0, "O": 0.26, "Hf": 0.03, "V": 0.71, "Zr": 0.0}, "threshold_shift_V": 0.015, "largest_force_left_eV_per_angstrom": 0.082, "dopants": {"V": {"effective_coordination_number": 3.85, "oxygen_bond_angstrom": 1.714, "share_of_its_oxygens_on_Si": 0.35, "share_of_its_oxygens_on_Hf": 0.39}, "Zr": {"effective_coordination_number": 4.89, "oxygen_bond_angstrom": 2.053, "share_of_its_oxygens_on_Si": 0.36, "share_of_its_oxygens_on_Hf": 0.36}}, "Si_O_Si_bridges": 42, "oxygens_on_one_Si": 12, "O_O_bonds": 0}, "structure_from_the_learned_potentials": {"cell_angstrom": [10.5, 10.5, 30.0], "elements": "Si O O Si O O O O O O O O O O Si O O O O Si O Si O Si O O O Si O O Si O Si Si O O O O O Si O O Si Si Si Si Si O O O O O O Si Si O O O Si Si Si Si O O O O O O Si Si O O O O Hf O O Hf Hf O O Hf O O O O O Hf Hf O O Hf Hf O O Hf O O O O O Hf O O O Hf Hf Hf O O Hf O O O Hf O O O O O O O O Hf O Hf Hf Hf Hf O O O O O O O O Hf Hf Hf Hf O O O V V O O V O O O Zr V O O Zr O O O O O O V O O O O O V O", "tags": "100111110011010010000000101011011001100100010100000110010011110011111001221221222221111112221121211121212221121212221122112211212111221212221111111111111111111111111111111", "positions_angstrom": [[5.847, 5.009, 10.006], [6.033, 1.217, 6.501], [3.886, 8.082, 8.817], [4.883, 6.295, 12.644], [0.77, 1.918, 11.601], [9.66, 7.36, 11.35], [0.296, 0.408, 9.428], [6.09, 3.366, 10.015], [4.447, 2.524, 8.228], [1.002, 2.716, 5.465], [3.244, 1.762, 13.082], [2.37, 3.329, 15.252], [8.086, 0.843, 8.187], [1.309, 7.797, 9.838], [3.244, 1.565, 8.758], [6.092, 9.52, 8.034], [2.325, 3.883, 11.982], [9.304, 9.105, 8.236], [6.905, 5.936, 6.23], [1.547, 9.244, 6.068], [5.449, 5.414, 8.48], [9.769, 4.477, 8.697], [0.288, 3.91, 7.597], [2.596, 6.413, 6.191], [7.705, 2.632, 11.886], [10.462, 9.365, 5.789], [8.847, 0.329, 10.668], [6.982, 0.121, 7.204], [3.524, 5.904, 13.488], [4.858, 5.699, 11.101], [2.14, 1.703, 6.079], [7.408, 5.214, 10.585], [6.041, 8.849, 11.906], [4.805, 9.402, 9.004], [7.857, 9.764, 6.135], [8.927, 3.346, 9.551], [0.322, 10.421, 14.87], [8.753, 5.523, 8.007], [1.642, 5.239, 5.593], [2.387, 2.249, 11.813], [5.622, 3.816, 6.329], [9.032, 7.354, 6.172], [8.516, 5.862, 6.443], [6.245, 5.193, 15.026], [4.952, 2.414, 6.677], [10.481, 0.625, 11.037], [9.152, 8.893, 6.601], [4.192, 6.049, 6.172], [2.104, 0.169, 5.527], [2.278, 7.878, 5.486], [9.487, 4.816, 5.582], [2.976, 1.892, 10.32], [0.267, 10.078, 12.241], [5.515, 5.344, 6.844], [2.284, 7.912, 8.569], [5.469, 9.31, 10.467], [2.138, 6.531, 7.746], [2.01, 1.713, 7.715], [9.212, 0.027, 9.06], [9.877, 10.102, 13.604], [0.433, 6.699, 10.652], [7.641, 3.561, 10.555], [3.814, 0.082, 8.595], [1.738, 9.137, 7.672], [0.107, 5.369, 9.79], [9.147, 8.704, 13.673], [4.886, 7.93, 12.597], [0.742, 5.033, 14.098], [8.752, 7.436, 12.713], [0.465, 4.179, 6.007], [3.65, 2.209, 5.73], [7.337, 7.902, 12.009], [7.229, 10.132, 24.469], [1.981, 3.121, 24.486], [7.437, 8.38, 20.382], [1.981, 10.126, 24.474], [4.424, 6.618, 24.535], [1.958, 8.272, 20.402], [5.853, 3.121, 22.995], [9.668, 3.125, 24.532], [7.228, 3.128, 24.462], [0.608, 10.126, 23.003], [9.67, 6.628, 24.526], [8.353, 9.19, 18.42], [8.782, 4.857, 18.739], [6.104, 10.04, 20.71], [9.237, 1.278, 18.932], [5.026, 10.143, 18.896], [7.461, 4.869, 20.333], [1.981, 6.628, 24.485], [4.424, 3.116, 24.53], [0.61, 3.127, 23.012], [2.16, 4.853, 20.439], [8.57, 6.74, 20.291], [9.994, 4.876, 22.717], [2.064, 1.57, 20.361], [2.017, 8.374, 22.523], [1.293, 10.22, 20.806], [3.733, 1.035, 19.384], [6.202, 7.994, 18.658], [7.265, 8.375, 22.518], [10.087, 6.494, 18.866], [9.992, 8.377, 22.711], [10.477, 8.516, 19.549], [2.02, 4.878, 22.53], [8.523, 8.376, 24.1], [3.273, 1.368, 24.108], [7.549, 1.432, 20.381], [1.448, 6.356, 11.875], [7.267, 4.884, 22.514], [4.758, 3.024, 19.134], [4.424, 10.118, 24.533], [8.603, 3.148, 20.486], [9.67, 10.126, 24.526], [8.52, 1.376, 24.097], [7.264, 1.377, 22.511], [5.945, 6.575, 15.886], [3.411, 4.794, 18.726], [9.992, 1.379, 22.713], [4.737, 1.369, 22.711], [4.073, 7.145, 17.395], [5.12, 9.604, 16.928], [4.742, 4.872, 22.72], [3.273, 8.368, 24.108], [8.698, 10.096, 20.685], [4.701, 6.51, 19.281], [8.52, 4.876, 24.1], [2.088, 3.772, 17.18], [5.855, 10.122, 23.0], [0.747, 3.147, 20.858], [3.376, 3.168, 20.662], [0.553, 10.25, 17.688], [2.017, 1.381, 22.523], [4.741, 8.37, 22.717], [6.089, 6.706, 20.872], [7.23, 6.627, 24.479], [2.681, 0.675, 16.061], [0.611, 6.627, 23.008], [5.859, 6.622, 23.005], [3.276, 4.869, 24.113], [10.02, 3.215, 18.875], [7.697, 4.651, 15.491], [10.423, 3.722, 16.787], [0.849, 4.871, 18.871], [9.635, 9.973, 19.039], [1.98, 5.207, 13.014], [8.768, 0.811, 13.651], [7.439, 8.704, 16.136], [6.11, 8.144, 16.753], [2.036, 8.544, 15.938], [6.406, 10.314, 12.546], [8.93, 6.207, 13.706], [4.002, 2.395, 15.089], [7.223, 1.291, 12.99], [5.12, 4.041, 15.164], [1.66, 7.319, 18.465], [9.578, 5.271, 15.511], [1.421, 2.333, 18.551], [0.798, 6.528, 20.881], [6.121, 3.065, 20.865], [9.785, 6.648, 16.9], [5.92, 4.839, 19.02], [6.245, 1.847, 14.146], [1.398, 10.171, 16.203], [6.128, 5.674, 13.453], [3.96, 2.742, 17.236], [2.022, 5.705, 16.356], [3.316, 6.521, 20.697], [3.732, 8.762, 19.584], [2.45, 7.183, 16.966], [6.234, 1.447, 18.833]]}, "structure_after_r2SCAN": {"cell_angstrom": [10.5, 10.5, 30.0], "elements": "Si O O Si O O O O O O O O O O Si O O O O Si O Si O Si O O O Si O O Si O Si Si O O O O O Si O O Si Si Si Si Si O O O O O O Si Si O O O Si Si Si Si O O O O O O Si Si O O O O Hf O O Hf Hf O O Hf O O O O O Hf Hf O O Hf Hf O O Hf O O O O O Hf O O O Hf Hf Hf O O Hf O O O Hf O O O O O O O O Hf O Hf Hf Hf Hf O O O O O O O O Hf Hf Hf Hf O O O V V O O V O O O Zr V O O Zr O O O O O O V O O O O O V O", "tags": "100111110011010010000000101011011001100100010100000110010011110011111001221221222221111112221121211121212221121212221122112211212111221212221111111111111111111111111111111", "positions_angstrom": [[5.808, 5.013, 10.001], [6.033, 1.217, 6.501], [3.886, 8.082, 8.817], [4.793, 6.287, 12.558], [0.722, 1.936, 11.585], [9.687, 7.354, 11.247], [0.274, 0.462, 9.368], [6.055, 3.369, 10.025], [4.447, 2.524, 8.228], [1.002, 2.716, 5.465], [3.246, 1.617, 12.94], [2.45, 3.506, 14.737], [8.086, 0.843, 8.187], [1.367, 7.76, 9.873], [3.244, 1.565, 8.758], [6.092, 9.52, 8.034], [2.419, 3.83, 11.916], [9.304, 9.105, 8.236], [6.905, 5.936, 6.23], [1.547, 9.244, 6.068], [5.449, 5.414, 8.48], [9.769, 4.477, 8.697], [0.288, 3.91, 7.597], [2.596, 6.413, 6.191], [7.676, 2.636, 11.864], [10.462, 9.365, 5.789], [8.835, 0.322, 10.64], [6.982, 0.121, 7.204], [3.48, 5.904, 13.448], [4.756, 5.727, 11.009], [2.14, 1.703, 6.079], [7.362, 5.227, 10.584], [6.018, 8.868, 11.888], [4.805, 9.402, 9.004], [7.857, 9.764, 6.135], [8.901, 3.358, 9.548], [0.288, 10.642, 14.669], [8.753, 5.523, 8.007], [1.642, 5.239, 5.593], [2.348, 2.202, 11.755], [5.622, 3.816, 6.329], [9.032, 7.354, 6.172], [8.516, 5.862, 6.443], [6.237, 5.131, 14.781], [4.952, 2.414, 6.677], [10.466, 0.643, 10.973], [9.152, 8.893, 6.601], [4.192, 6.049, 6.172], [2.104, 0.169, 5.527], [2.278, 7.878, 5.486], [9.487, 4.816, 5.582], [2.929, 1.853, 10.289], [0.294, 10.043, 12.109], [5.515, 5.344, 6.844], [2.284, 7.912, 8.569], [5.458, 9.309, 10.456], [2.138, 6.531, 7.746], [2.01, 1.713, 7.715], [9.204, 0.026, 9.038], [9.895, 10.06, 13.462], [0.496, 6.641, 10.665], [7.611, 3.581, 10.54], [3.814, 0.082, 8.595], [1.738, 9.137, 7.672], [0.14, 5.331, 9.784], [9.343, 8.591, 13.623], [4.895, 7.924, 12.583], [0.475, 4.711, 13.75], [8.774, 7.45, 12.587], [0.465, 4.179, 6.007], [3.65, 2.209, 5.73], [7.384, 8.044, 11.964], [7.151, 10.164, 23.935], [1.903, 3.153, 23.952], [7.361, 8.399, 19.87], [1.904, 10.158, 23.94], [4.347, 6.65, 24.002], [1.893, 8.311, 19.871], [5.776, 3.153, 22.461], [9.591, 3.157, 23.998], [7.151, 3.16, 23.929], [0.531, 10.158, 22.469], [9.592, 6.66, 23.992], [8.31, 9.257, 17.941], [8.74, 4.861, 18.245], [6.06, 10.076, 20.174], [9.184, 1.296, 18.446], [4.968, 10.183, 18.374], [7.393, 4.902, 19.806], [1.903, 6.66, 23.951], [4.347, 3.148, 23.996], [0.533, 3.159, 22.478], [2.109, 4.899, 19.923], [8.487, 6.76, 19.783], [9.916, 4.908, 22.183], [2.008, 1.589, 19.839], [1.94, 8.406, 21.989], [1.185, 10.255, 20.274], [3.698, 1.059, 18.943], [6.143, 8.071, 18.138], [7.188, 8.407, 21.984], [10.033, 6.51, 18.39], [9.914, 8.409, 22.177], [10.403, 8.502, 19.073], [1.942, 4.91, 21.996], [8.446, 8.408, 23.566], [3.195, 1.4, 23.574], [7.481, 1.461, 19.859], [1.453, 6.223, 11.907], [7.189, 4.916, 21.98], [4.696, 3.067, 18.659], [4.346, 10.15, 23.999], [8.524, 3.172, 19.998], [9.592, 10.158, 23.992], [8.442, 1.408, 23.563], [7.186, 1.409, 21.977], [6.016, 6.529, 15.634], [3.354, 4.845, 18.201], [9.915, 1.411, 22.179], [4.66, 1.401, 22.177], [3.978, 7.187, 16.827], [5.043, 9.646, 16.412], [4.665, 4.904, 22.186], [3.195, 8.4, 23.574], [8.665, 10.119, 20.232], [4.622, 6.558, 18.728], [8.443, 4.908, 23.566], [2.015, 3.828, 16.695], [5.777, 10.154, 22.466], [0.676, 3.183, 20.332], [3.306, 3.216, 20.158], [0.634, 10.268, 17.393], [1.939, 1.413, 21.989], [4.663, 8.402, 22.184], [6.008, 6.751, 20.328], [7.153, 6.659, 23.945], [2.72, 0.732, 15.738], [0.534, 6.659, 22.474], [5.782, 6.654, 22.471], [3.198, 4.901, 23.579], [9.978, 3.218, 18.417], [7.638, 4.493, 15.248], [10.412, 3.662, 16.349], [0.807, 4.898, 18.352], [9.585, 10.0, 18.636], [1.954, 5.013, 13.061], [8.688, 0.67, 13.485], [7.367, 8.791, 15.598], [6.066, 8.211, 16.253], [1.972, 8.618, 15.432], [6.268, 10.358, 12.522], [8.798, 6.149, 13.485], [4.035, 2.358, 14.78], [7.173, 1.28, 12.928], [5.096, 4.02, 14.922], [1.612, 7.342, 17.949], [9.473, 5.205, 15.188], [1.387, 2.36, 18.062], [0.745, 6.548, 20.353], [6.056, 3.089, 20.337], [9.726, 6.692, 16.462], [5.856, 4.878, 18.501], [6.256, 1.824, 14.146], [1.427, 10.237, 15.891], [6.1, 5.629, 13.228], [3.849, 2.739, 16.826], [1.849, 5.76, 15.806], [3.26, 6.571, 20.162], [3.655, 8.798, 19.025], [2.35, 7.224, 16.423], [6.178, 1.48, 18.308]]}, "run_times": ["melt and quench of 2 cells with the learned potential PET-MAD, 64 runs (171 atoms): 2,370 to 6,006 s each on 4 vCPUs (AMD EPYC, Intel Xeon).", "r²SCAN relaxation, 128 runs (171 atoms): 114 to 1,258 s each on 16 vCPUs (AMD EPYC, Intel Xeon).", "HSE06 single point, 3 runs (171 atoms): 1,173 to 1,382 s each on 16 vCPUs (Intel Xeon)."]}